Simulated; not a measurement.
{"material": "RhGa on O-terminated diamond(110)", "family": "contacts to diamond", "design": {"semiconductor": "diamond", "face": "(110)", "contact": "RhGa", "termination": "O"}, "name": "RhGa on O-terminated diamond(110)", "semiconductor": "diamond", "semiconductor_face": "(110)", "contact": "RhGa", "contact_structure": "relaxed from COD 1540930", "contact_space_group": "Pm-3m", "spin": "none, so any magnetic order is left out", "terminating_element": "O", "segregated_element": null, "method": "Periodic cells of alternating semiconductor and contact, each with two interfaces and its own orientation of the contact, which takes the strain. The learned potential PET-MAD chose each cell's endings and arrangement. Our DFT code then relaxed all but the semiconductor's middle in r²SCAN (PAW, 480 eV). A barrier joins r²SCAN's Fermi level to the bulk's HSE06 band edges through the electrostatic potential in that middle, with spin–orbit coupling in the valence edge. It and the interface energy are means of the cell's two interfaces. The interface energy is against the bulk semiconductor and the strained contact, whose strain energy is the learned potential's, at the chemical potentials given, which are in the middle of any range that is left free, and against the pure element for any added atoms. That with no reservoir has each cell at the potentials that favour it least, of those that the two crystals allow. A relaxation has settled once its forces are under 0.12 eV/Å and the next step promises under 0.03 eV, or once they are under 0.35 eV/Å and two steps have gained under 0.03 eV.", "check_against_measurements": {"summary": "This method failed its comparison with measurements on such contacts. Against published hole barriers of 38 contacts on bare or terminated diamond, it was 0.62 eV off (root mean square), and 0.31 eV too high on average. The difference between two contacts or terminations was 0.66 eV off, which ties with the 0.67 eV of predicting none. Compounds and interface energies are unchecked. That comparison came before terminated faces were made to keep their order, and a rerun of most of those cases was no better. The calculated gap is 5.30 eV, against a measured 5.47 (as quoted by Baumann and Nemanich, Journal of Applied Physics 83, 2072, 1998). So these values are this method's, and aren't known to be a real contact's.", "properties": {}}, "notes": ["every interface is clean and at 0 K; the search lets the outer 3 to 4 Å of each crystal mix, which for a reactive metal can take up most or all of the contact, as that may be only 11 Å thick", "the search is short and can miss the lowest arrangement, and the barriers have no image lowering or band bending", "the k-mesh is shifted to leave out the zone's centre, so states at a band's very edge aren't sampled; a negative barrier means that the Fermi level lies in the band, and its size is rough", "VASP supplied the band edges' small steps from the k-mesh to the true extrema, and the spin–orbit shift", "each face has one terminating atom for each of its outer atoms, and the search favoured arrangements that keep that layer on it under the contact"], "electron_barrier_eV": 3.73, "hole_barrier_eV": 1.56, "hse06_band_gap_eV": 5.3, "interface_energy_J_per_m2": 0.3, "interface_energy_with_no_reservoir_J_per_m2": 0.95, "values_are": "means over the cells", "cells_without_a_result": 0, "barrier_standard_error_eV": 0.3, "barrier_standard_error_is": "from the 0.52 eV by which such a contact's cells usually scatter", "chemical_potentials_against_the_elements_eV": {"C": 0.0, "Rh": -0.73, "Ga": -0.73}, "cells": [{"contact_face": "(100)", "contact_strains_percent": [2.7, -3.2], "area_angstrom2": 53.8, "formula": "C180Ga30O24Rh24", "electron_barrier_eV": 3.81, "hole_barrier_eV": 1.48, "interface_energy_J_per_m2": 0.14, "k_mesh": [6, 2, 1], "largest_force_eV_per_angstrom": 0.26, "relaxation_settled": true, "thickest_mixed_layer_angstrom": 0.0, "contact_atoms": 54, "contact_atoms_over_3.6_angstrom_from_the_semiconductors": 42, "structure_from_the_learned_potential": {"lattice_angstrom": [[2.518, 3.561, 0.0], [-10.071, 7.121, 0.0], [2.523, 0.361, 35.478]], "species": ["Ga", "Ga", "Ga", "Ga", "Ga", "Ga", "Rh", "Rh", "Rh", "Rh", "Rh", "Rh", "Ga", "Ga", "Ga", "Ga", "Ga", "Ga", "O", "O", "O", "O", "O", "O", "O", "O", "O", "O", "O", "O", "C", "C", "C", "C", "C", "C", "C", "C", "C", "C", "C", "C", "C", "C", "C", "C", "C", "C", "C", "C", "C", "C", "C", "C", "C", "C", "C", "C", "C", "C", "C", "C", "C", "C", "C", "C", "C", "C", "C", "C", "C", "C", "C", "C", "C", "C", "C", "C", "C", "C", "C", "C", "C", "C", "C", "C", "C", "C", "C", "C", "C", "C", "C", "C", "C", "C", "C", "C", "C", "C", "C", "C", "C", "C", "C", "C", "C", "C", "C", "C", "C", "C", "C", "C", "C", "C", "C", "C", "C", "C", "C", "C", "C", "C", "C", "C", "C", "C", "C", "C", "C", "C", "C", "C", "C", "C", "C", "C", "C", "C", "C", "C", "C", "C", "C", "C", "C", "C", "C", "C", "C", "C", "C", "C", "C", "C", "C", "C", "C", "C", "C", "C", "C", "C", "C", "C", "C", "C", "C", "C", "C", "C", "C", "C", "C", "C", "C", "C", "C", "C", "C", "C", "C", "C", "C", "C", "C", "C", "C", "C", "C", "C", "C", "C", "C", "C", "C", "C", "C", "C", "C", "C", "C", "C", "C", "C", "C", "C", "C", "C", "O", "O", "O", "O", "O", "O", "O", "O", "O", "O", "O", "O", "Ga", "Ga", "Ga", "Ga", "Ga", "Ga", "Rh", "Rh", "Rh", "Rh", "Rh", "Rh", "Ga", "Ga", "Ga", "Ga", "Ga", "Ga", "Rh", "Rh", "Rh", "Rh", "Rh", "Rh", "Ga", "Ga", "Ga", "Ga", "Ga", "Ga", "Rh", "Rh", "Rh", "Rh", "Rh", "Rh"], "cartesian_positions_angstrom": [[-2.786, 4.176, -14.153], [-3.222, 7.166, -14.147], [-6.174, 6.588, -14.106], [0.157, 4.684, -14.088], [0.598, 1.762, -14.087], [-6.609, 9.477, -14.066], [-1.15, 2.871, -12.673], [-4.867, 8.352, -12.674], [-1.502, 5.941, -12.614], [-4.494, 5.41, -12.606], [-7.882, 7.618, -12.613], [1.818, 3.502, -12.601], [-2.769, 4.271, -11.271], [-3.189, 7.143, -11.21], [0.608, 2.224, -10.854], [-6.311, 6.494, -10.797], [-2.221, 1.606, -10.687], [-6.506, 9.88, -10.57], [-6.278, 8.104, -9.739], [-0.039, 3.515, -9.678], [-3.757, 8.002, -9.684], [-8.843, 8.132, -9.673], [-2.506, 3.5, -9.63], [-7.553, 6.236, -9.234], [-2.212, 6.382, -9.248], [-4.04, 5.2, -9.244], [-7.753, 9.931, -9.208], [-1.082, 1.691, -9.209], [-5.078, 6.162, -9.155], [-1.216, 5.384, -9.155], [-6.294, 7.893, -8.293], [-3.747, 7.829, -8.282], [-2.535, 3.734, -8.25], [-0.008, 3.705, -8.259], [-8.821, 7.924, -8.262], [-7.556, 7.058, -8.171], [2.484, 3.55, -8.116], [-1.24, 0.945, -8.118], [-5.01, 7.048, -8.088], [-1.284, 4.535, -8.065], [-4.974, 3.521, -8.038], [-3.836, 4.494, -8.034], [1.248, 1.789, -7.01], [0.002, 2.694, -7.003], [-6.296, 8.89, -6.995], [-6.299, 5.313, -6.961], [-2.51, 2.697, -6.95], [-7.558, 6.197, -6.933], [-7.56, 9.771, -6.923], [-1.25, 1.827, -6.914], [-5.05, 6.21, -6.858], [-1.246, 5.372, -6.849], [-2.508, 6.219, -6.835], [-3.784, 5.362, -6.835], [-8.819, 8.005, -5.706], [-6.305, 7.998, -5.694], [0.014, 3.58, -5.688], [-7.564, 7.112, -5.684], [-3.787, 7.992, -5.666], [-7.55, 10.679, -5.673], [-2.508, 3.58, -5.663], [-1.25, 0.908, -5.667], [-1.242, 4.46, -5.638], [-5.057, 7.115, -5.639], [-3.773, 4.452, -5.619], [-2.517, 7.127, -5.621], [-8.812, 8.905, -4.427], [0.005, 2.672, -4.424], [-6.309, 8.906, -4.421], [-7.562, 6.23, -4.417], [-2.506, 2.67, -4.405], [-7.557, 9.802, -4.415], [-6.306, 5.341, -4.405], [-1.251, 1.779, -4.404], [-1.247, 5.342, -4.391], [-5.049, 6.231, -4.391], [-3.777, 5.348, -4.384], [-2.515, 6.234, -4.384], [-7.553, 7.121, -3.147], [-6.294, 8.011, -3.147], [-2.518, 7.121, -3.147], [-3.777, 4.451, -3.147], [-5.036, 7.121, -3.147], [-3.777, 8.011, -3.147], [-2.518, 3.561, -3.147], [-1.259, 4.451, -3.147], [-7.553, 10.682, -3.147], [-8.812, 8.011, -3.147], [0.0, 3.561, -3.147], [-1.259, 0.89, -3.147], [-6.294, 8.902, -1.888], [-7.553, 6.231, -1.888], [-3.777, 5.341, -1.888], [-2.518, 6.231, -1.888], [-6.294, 5.341, -1.888], [-5.036, 6.231, -1.888], [-1.259, 5.341, -1.888], [-2.518, 2.67, -1.888], [-8.812, 8.902, -1.888], [-7.553, 9.792, -1.888], [-1.259, 1.78, -1.888], [0.0, 2.67, -1.888], [-7.553, 7.121, -0.629], [-6.294, 8.011, -0.629], [-2.518, 7.121, -0.629], [-3.777, 4.451, -0.629], [-5.036, 7.121, -0.629], [-3.777, 8.011, -0.629], [-2.518, 3.561, -0.629], [-1.259, 4.451, -0.629], [-7.553, 10.682, -0.629], [-8.812, 8.011, -0.629], [0.0, 3.561, -0.629], [1.259, 4.451, -0.629], [-6.294, 8.902, 0.629], [-7.553, 6.231, 0.629], [-3.777, 5.341, 0.629], [-2.518, 6.231, 0.629], [-6.294, 5.341, 0.629], [-5.036, 6.231, 0.629], [-1.259, 5.341, 0.629], [-2.518, 2.67, 0.629], [-8.812, 8.902, 0.629], [-7.553, 9.792, 0.629], [-1.259, 1.78, 0.629], [0.0, 2.67, 0.629], [-7.553, 7.121, 1.888], [-6.294, 8.011, 1.888], [-2.518, 7.121, 1.888], [-3.777, 4.451, 1.888], [-5.036, 7.121, 1.888], [-3.777, 8.011, 1.888], [-2.518, 3.561, 1.888], [-1.259, 4.451, 1.888], [-7.553, 10.682, 1.888], [-8.812, 8.011, 1.888], [0.0, 3.561, 1.888], [1.259, 4.451, 1.888], [-6.294, 8.902, 3.147], [-7.553, 6.231, 3.147], [-3.777, 5.341, 3.147], [-2.518, 6.231, 3.147], [-6.294, 5.341, 3.147], [-5.036, 6.231, 3.147], [-1.259, 5.341, 3.147], [-2.518, 2.67, 3.147], [-8.812, 8.902, 3.147], [-7.553, 9.792, 3.147], [-1.259, 1.78, 3.147], [0.0, 2.67, 3.147], [-0.005, -0.012, 4.407], [-1.249, 4.453, 4.401], [-5.039, 7.121, 4.402], [1.262, 4.45, 4.412], [0.007, 3.559, 4.404], [-6.293, 4.45, 4.401], [-2.51, 3.568, 4.401], [-7.567, 7.112, 4.409], [-3.77, 4.457, 4.4], [-5.03, 3.569, 4.409], [-8.823, 8.005, 4.413], [-6.305, 8.001, 4.405], [-7.563, 9.772, 5.662], [-1.24, 5.359, 5.65], [-6.295, 5.347, 5.648], [-2.5, 2.686, 5.664], [0.005, 2.663, 5.669], [-1.254, 1.782, 5.677], [-5.036, 6.237, 5.654], [-7.571, 6.209, 5.665], [-3.765, 5.364, 5.655], [-6.312, 8.883, 5.669], [-2.496, 6.246, 5.67], [1.255, 1.767, 5.674], [-2.489, 3.603, 6.91], [-1.233, 4.481, 6.901], [-6.285, 4.449, 6.898], [-7.572, 10.65, 6.909], [0.012, 3.564, 6.924], [-3.745, 4.501, 6.915], [-5.042, 7.14, 6.898], [1.261, 4.442, 6.938], [-7.589, 7.078, 6.925], [-8.838, 7.972, 6.938], [-6.33, 7.971, 6.942], [-5.0, 3.608, 6.934], [-5.044, 6.256, 8.109], [-6.293, 5.327, 8.121], [-1.218, 5.413, 8.132], [-7.597, 9.739, 8.135], [-2.48, 2.706, 8.157], [-3.724, 5.437, 8.163], [0.001, 2.655, 8.178], [-7.61, 6.154, 8.179], [-1.255, 1.809, 8.207], [-2.457, 6.31, 8.221], [1.22, 1.745, 8.217], [-6.359, 8.832, 8.229], [-1.18, 4.505, 9.309], [-2.435, 3.646, 9.343], [2.442, 3.491, 9.34], [-3.604, 4.573, 9.377], [0.006, 3.581, 9.368], [-7.698, 6.986, 9.432], [-5.961, 4.68, 9.448], [1.255, 4.414, 9.448], [-5.35, 6.89, 9.449], [-8.907, 7.865, 9.502], [-4.825, 3.747, 9.52], [-6.492, 7.826, 9.563], [-4.375, 7.536, 10.128], [-5.614, 5.773, 10.242], [-7.775, 9.761, 10.331], [-1.228, 5.162, 10.472], [-7.769, 6.142, 10.493], [-3.446, 5.284, 10.503], [-2.37, 3.108, 10.571], [-0.117, 3.022, 10.568], [-1.269, 1.172, 10.831], [-8.896, 8.069, 10.915], [-4.821, 3.538, 10.954], [-6.426, 7.987, 11.042], [-6.747, 9.742, 11.81], [-0.267, 4.506, 11.971], [-3.233, 4.035, 11.994], [0.061, 1.825, 12.03], [-6.611, 6.433, 12.127], [-3.662, 6.844, 12.189], [-4.865, 5.185, 13.715], [-1.555, 2.767, 13.734], [1.368, 3.299, 13.755], [-1.924, 5.693, 13.762], [-5.202, 8.096, 13.752], [-8.31, 7.375, 13.852], [-7.023, 9.215, 15.197], [0.116, 1.565, 15.22], [-0.253, 4.522, 15.23], [-3.215, 3.94, 15.22], [-6.541, 6.338, 15.25], [-3.587, 6.91, 15.247], [1.416, 3.352, 16.808], [-8.249, 7.515, 16.826], [-1.94, 5.715, 16.821], [-1.53, 2.76, 16.812], [-5.304, 8.104, 16.791], [-4.88, 5.127, 16.783], [0.151, 1.568, 18.31], [-6.978, 9.285, 18.294], [-3.206, 3.943, 18.301], [-0.262, 4.533, 18.304], [-6.567, 6.323, 18.292], [-3.626, 6.914, 18.294], [1.423, 3.339, 19.797], [-8.226, 7.507, 19.806], [-1.958, 5.732, 19.815], [-1.52, 2.753, 19.821], [-5.305, 8.102, 19.78], [-4.899, 5.145, 19.767]]}, "structure_relaxed_in_r2scan": {"lattice_angstrom": [[2.518, 3.561, 0.0], [-10.071, 7.121, 0.0], [2.468, 0.51, 35.436]], "species": ["Ga", "Ga", "Ga", "Ga", "Ga", "Ga", "Rh", "Rh", "Rh", "Rh", "Rh", "Rh", "Ga", "Ga", "Ga", "Ga", "Ga", "Ga", "O", "O", "O", "O", "O", "O", "O", "O", "O", "O", "O", "O", "C", "C", "C", "C", "C", "C", "C", "C", "C", "C", "C", "C", "C", "C", "C", "C", "C", "C", "C", "C", "C", "C", "C", "C", "C", "C", "C", "C", "C", "C", "C", "C", "C", "C", "C", "C", "C", "C", "C", "C", "C", "C", "C", "C", "C", "C", "C", "C", "C", "C", "C", "C", "C", "C", "C", "C", "C", "C", "C", "C", "C", "C", "C", "C", "C", "C", "C", "C", "C", "C", "C", "C", "C", "C", "C", "C", "C", "C", "C", "C", "C", "C", "C", "C", "C", "C", "C", "C", "C", "C", "C", "C", "C", "C", "C", "C", "C", "C", "C", "C", "C", "C", "C", "C", "C", "C", "C", "C", "C", "C", "C", "C", "C", "C", "C", "C", "C", "C", "C", "C", "C", "C", "C", "C", "C", "C", "C", "C", "C", "C", "C", "C", "C", "C", "C", "C", "C", "C", "C", "C", "C", "C", "C", "C", "C", "C", "C", "C", "C", "C", "C", "C", "C", "C", "C", "C", "C", "C", "C", "C", "C", "C", "C", "C", "C", "C", "C", "C", "C", "C", "C", "C", "C", "C", "C", "C", "C", "C", "C", "C", "O", "O", "O", "O", "O", "O", "O", "O", "O", "O", "O", "O", "Ga", "Ga", "Ga", "Ga", "Ga", "Ga", "Rh", "Rh", "Rh", "Rh", "Rh", "Rh", "Ga", "Ga", "Ga", "Ga", "Ga", "Ga", "Rh", "Rh", "Rh", "Rh", "Rh", "Rh", "Ga", "Ga", "Ga", "Ga", "Ga", "Ga", "Rh", "Rh", "Rh", "Rh", "Rh", "Rh"], "cartesian_positions_angstrom": [[-2.727, 4.105, -14.136], [-3.144, 7.071, -14.141], [-6.106, 6.464, -14.111], [0.214, 4.605, -14.052], [0.646, 1.658, -14.049], [-6.568, 9.362, -14.051], [-1.097, 2.8, -12.666], [-4.808, 8.223, -12.717], [-1.44, 5.892, -12.609], [-4.431, 5.336, -12.59], [-7.804, 7.474, -12.648], [1.882, 3.399, -12.607], [-2.685, 4.234, -11.292], [-3.138, 7.092, -11.21], [0.684, 2.268, -10.819], [-6.312, 6.47, -10.786], [-2.142, 1.604, -10.675], [-6.51, 9.89, -10.543], [-6.286, 8.098, -9.755], [-0.035, 3.53, -9.676], [-3.751, 7.995, -9.714], [-8.862, 8.112, -9.677], [-2.5, 3.499, -9.636], [-7.543, 6.234, -9.22], [-2.204, 6.366, -9.245], [-4.04, 5.201, -9.246], [-7.771, 9.907, -9.188], [-1.082, 1.714, -9.169], [-5.085, 6.148, -9.149], [-1.206, 5.379, -9.157], [-6.281, 7.901, -8.306], [-3.747, 7.825, -8.295], [-2.53, 3.732, -8.25], [-0.01, 3.705, -8.248], [-8.828, 7.921, -8.262], [-7.546, 7.073, -8.169], [2.478, 3.551, -8.108], [-1.238, 0.934, -8.101], [-5.006, 7.045, -8.096], [-1.285, 4.539, -8.063], [-4.967, 3.519, -8.045], [-3.831, 4.493, -8.04], [1.254, 1.787, -7.018], [0.0, 2.687, -7.007], [-6.291, 8.889, -7.005], [-6.294, 5.315, -6.969], [-2.512, 2.7, -6.951], [-7.55, 6.198, -6.938], [-7.556, 9.769, -6.925], [-1.256, 1.821, -6.906], [-5.048, 6.212, -6.86], [-1.246, 5.372, -6.844], [-2.508, 6.22, -6.832], [-3.783, 5.362, -6.835], [-8.819, 8.0, -5.713], [-6.3, 7.998, -5.702], [0.016, 3.573, -5.692], [-7.557, 7.108, -5.687], [-3.783, 7.996, -5.677], [-7.553, 10.673, -5.674], [-2.509, 3.58, -5.668], [-1.252, 0.905, -5.663], [-1.241, 4.457, -5.638], [-5.049, 7.117, -5.646], [-3.775, 4.453, -5.622], [-2.519, 7.127, -5.622], [-8.81, 8.898, -4.429], [0.006, 2.668, -4.424], [-6.299, 8.904, -4.425], [-7.558, 6.235, -4.413], [-2.51, 2.67, -4.407], [-7.555, 9.795, -4.415], [-6.303, 5.343, -4.415], [-1.252, 1.778, -4.405], [-1.252, 5.34, -4.39], [-5.042, 6.234, -4.394], [-3.777, 5.343, -4.384], [-2.516, 6.232, -4.385], [-7.553, 7.121, -3.147], [-6.294, 8.011, -3.147], [-2.518, 7.121, -3.147], [-3.777, 4.451, -3.147], [-5.036, 7.121, -3.147], [-3.777, 8.011, -3.147], [-2.518, 3.561, -3.147], [-1.259, 4.451, -3.147], [-7.553, 10.682, -3.147], [-8.812, 8.011, -3.147], [0.0, 3.561, -3.147], [-1.259, 0.89, -3.147], [-6.294, 8.902, -1.888], [-7.553, 6.231, -1.888], [-3.777, 5.341, -1.888], [-2.518, 6.231, -1.888], [-6.294, 5.341, -1.888], [-5.036, 6.231, -1.888], [-1.259, 5.341, -1.888], [-2.518, 2.67, -1.888], [-8.812, 8.902, -1.888], [-7.553, 9.792, -1.888], [-1.259, 1.78, -1.888], [0.0, 2.67, -1.888], [-7.553, 7.121, -0.629], [-6.294, 8.011, -0.629], [-2.518, 7.121, -0.629], [-3.777, 4.451, -0.629], [-5.036, 7.121, -0.629], [-3.777, 8.011, -0.629], [-2.518, 3.561, -0.629], [-1.259, 4.451, -0.629], [-7.553, 10.682, -0.629], [-8.812, 8.011, -0.629], [0.0, 3.561, -0.629], [1.259, 4.451, -0.629], [-6.294, 8.902, 0.629], [-7.553, 6.231, 0.629], [-3.777, 5.341, 0.629], [-2.518, 6.231, 0.629], [-6.294, 5.341, 0.629], [-5.036, 6.231, 0.629], [-1.259, 5.341, 0.629], [-2.518, 2.67, 0.629], [-8.812, 8.902, 0.629], [-7.553, 9.792, 0.629], [-1.259, 1.78, 0.629], [0.0, 2.67, 0.629], [-7.553, 7.121, 1.888], [-6.294, 8.011, 1.888], [-2.518, 7.121, 1.888], [-3.777, 4.451, 1.888], [-5.036, 7.121, 1.888], [-3.777, 8.011, 1.888], [-2.518, 3.561, 1.888], [-1.259, 4.451, 1.888], [-7.553, 10.682, 1.888], [-8.812, 8.011, 1.888], [0.0, 3.561, 1.888], [1.259, 4.451, 1.888], [-6.294, 8.902, 3.147], [-7.553, 6.231, 3.147], [-3.777, 5.341, 3.147], [-2.518, 6.231, 3.147], [-6.294, 5.341, 3.147], [-5.036, 6.231, 3.147], [-1.259, 5.341, 3.147], [-2.518, 2.67, 3.147], [-8.812, 8.902, 3.147], [-7.553, 9.792, 3.147], [-1.259, 1.78, 3.147], [0.0, 2.67, 3.147], [-0.005, -0.01, 4.404], [-1.251, 4.456, 4.399], [-5.035, 7.122, 4.404], [1.258, 4.446, 4.408], [0.002, 3.556, 4.404], [-6.291, 4.453, 4.406], [-2.509, 3.568, 4.403], [-7.56, 7.111, 4.411], [-3.767, 4.46, 4.403], [-5.027, 3.572, 4.41], [-8.819, 8.002, 4.413], [-6.3, 8.003, 4.415], [-7.569, 9.773, 5.658], [-1.244, 5.356, 5.651], [-6.296, 5.342, 5.662], [-2.506, 2.686, 5.662], [-0.0, 2.663, 5.662], [-1.257, 1.778, 5.672], [-5.034, 6.236, 5.657], [-7.57, 6.212, 5.672], [-3.759, 5.366, 5.657], [-6.315, 8.883, 5.682], [-2.497, 6.253, 5.671], [1.248, 1.76, 5.679], [-2.494, 3.597, 6.913], [-1.24, 4.479, 6.9], [-6.289, 4.45, 6.915], [-7.574, 10.641, 6.909], [0.0, 3.554, 6.911], [-3.741, 4.506, 6.914], [-5.041, 7.13, 6.912], [1.254, 4.432, 6.936], [-7.589, 7.073, 6.938], [-8.84, 7.965, 6.951], [-6.329, 7.969, 6.958], [-4.999, 3.612, 6.942], [-5.031, 6.255, 8.132], [-6.289, 5.33, 8.142], [-1.219, 5.408, 8.134], [-7.603, 9.73, 8.141], [-2.479, 2.696, 8.159], [-3.708, 5.434, 8.163], [-0.009, 2.641, 8.152], [-7.612, 6.152, 8.191], [-1.262, 1.79, 8.204], [-2.449, 6.315, 8.225], [1.215, 1.735, 8.225], [-6.358, 8.831, 8.249], [-1.199, 4.541, 9.328], [-2.414, 3.593, 9.378], [2.422, 3.474, 9.349], [-3.594, 4.588, 9.388], [0.001, 3.524, 9.353], [-7.708, 6.994, 9.444], [-5.957, 4.688, 9.472], [1.223, 4.425, 9.463], [-5.328, 6.898, 9.472], [-8.93, 7.884, 9.516], [-4.814, 3.738, 9.537], [-6.486, 7.83, 9.576], [-4.364, 7.549, 10.17], [-5.587, 5.776, 10.27], [-7.792, 9.758, 10.338], [-1.23, 5.16, 10.447], [-7.775, 6.156, 10.506], [-3.42, 5.299, 10.478], [-2.325, 3.128, 10.589], [-0.13, 2.94, 10.482], [-1.326, 1.145, 10.809], [-8.944, 8.071, 10.918], [-4.795, 3.539, 10.953], [-6.436, 7.996, 11.043], [-6.752, 9.765, 11.825], [-0.284, 4.587, 12.05], [-3.227, 4.091, 12.023], [0.04, 1.834, 12.081], [-6.611, 6.457, 12.139], [-3.608, 6.961, 12.281], [-4.852, 5.241, 13.7], [-1.555, 2.829, 13.715], [1.376, 3.361, 13.726], [-1.918, 5.748, 13.784], [-5.216, 8.158, 13.776], [-8.294, 7.44, 13.852], [-7.022, 9.28, 15.173], [0.12, 1.62, 15.194], [-0.236, 4.572, 15.217], [-3.212, 4.005, 15.208], [-6.533, 6.381, 15.24], [-3.594, 6.979, 15.248], [1.428, 3.411, 16.776], [-8.237, 7.576, 16.801], [-1.933, 5.777, 16.796], [-1.521, 2.819, 16.774], [-5.308, 8.162, 16.774], [-4.874, 5.184, 16.759], [0.161, 1.626, 18.283], [-6.978, 9.344, 18.283], [-3.194, 4.0, 18.278], [-0.246, 4.589, 18.277], [-6.569, 6.384, 18.283], [-3.625, 6.977, 18.275], [1.427, 3.411, 19.785], [-8.229, 7.575, 19.794], [-1.941, 5.781, 19.792], [-1.508, 2.811, 19.805], [-5.299, 8.168, 19.763], [-4.888, 5.197, 19.74]]}}, {"contact_face": "(100)", "contact_strains_percent": [4.3, -4.7], "area_angstrom2": 44.8, "formula": "C150Ga25O20Rh20", "electron_barrier_eV": 3.59, "hole_barrier_eV": 1.7, "interface_energy_J_per_m2": 0.3, "rough_electron_barriers_at_the_semiconductors_upper_and_lower_faces_from_the_field_in_its_middle_eV": [3.54, 3.65], "k_mesh": [6, 4, 1], "largest_force_eV_per_angstrom": 0.171, "relaxation_settled": true, "thickest_mixed_layer_angstrom": 0.0, "contact_atoms": 45, "contact_atoms_over_3.6_angstrom_from_the_semiconductors": 35, "structure_from_the_learned_potential": {"lattice_angstrom": [[2.518, 3.561, 0.0], [-7.553, 7.121, 0.0], [-1.574, -1.407, 35.47]], "species": ["Ga", "Ga", "Ga", "Ga", "Ga", "Rh", "Rh", "Rh", "Rh", "Rh", "Ga", "Ga", "Ga", "Ga", "Ga", "O", "O", "O", "O", "O", "O", "O", "O", "O", "O", "C", "C", "C", "C", "C", "C", "C", "C", "C", "C", "C", "C", "C", "C", "C", "C", "C", "C", "C", "C", "C", "C", "C", "C", "C", "C", "C", "C", "C", "C", "C", "C", "C", "C", "C", "C", "C", "C", "C", "C", "C", "C", "C", "C", "C", "C", "C", "C", "C", "C", "C", "C", "C", "C", "C", "C", "C", "C", "C", "C", "C", "C", "C", "C", "C", "C", "C", "C", "C", "C", "C", "C", "C", "C", "C", "C", "C", "C", "C", "C", "C", "C", "C", "C", "C", "C", "C", "C", "C", "C", "C", "C", "C", "C", "C", "C", "C", "C", "C", "C", "C", "C", "C", "C", "C", "C", "C", "C", "C", "C", "C", "C", "C", "C", "C", "C", "C", "C", "C", "C", "C", "C", "C", "C", "C", "C", "C", "C", "C", "C", "C", "C", "C", "C", "C", "C", "C", "C", "C", "C", "C", "C", "C", "C", "C", "C", "C", "C", "C", "C", "O", "O", "O", "O", "O", "O", "O", "O", "O", "O", "Ga", "Ga", "Ga", "Ga", "Ga", "Rh", "Rh", "Rh", "Rh", "Rh", "Ga", "Ga", "Ga", "Ga", "Ga", "Rh", "Rh", "Rh", "Rh", "Rh", "Ga", "Ga", "Ga", "Ga", "Ga", "Rh", "Rh", "Rh", "Rh", "Rh"], "cartesian_positions_angstrom": [[-1.231, 6.18, -15.265], [-0.725, 3.289, -15.234], [-0.2, 0.468, -15.211], [-4.183, 5.512, -15.215], [-4.708, 8.367, -15.207], [-2.91, 7.33, -13.814], [-5.903, 6.618, -13.779], [0.457, 5.043, -13.772], [1.017, 2.24, -13.758], [-2.466, 4.336, -13.693], [-1.229, 6.179, -12.249], [-0.127, 0.641, -12.076], [-0.586, 3.349, -12.054], [-4.171, 5.365, -12.035], [-4.983, 8.227, -11.775], [-2.658, 6.184, -11.023], [-1.119, 1.772, -10.954], [-5.149, 6.449, -10.872], [-5.026, 9.972, -10.875], [-6.411, 8.226, -10.454], [0.333, 3.528, -10.426], [-4.038, 4.387, -10.421], [-3.756, 8.034, -10.39], [-1.881, 3.989, -10.243], [-0.61, 5.755, -10.132], [-2.691, 6.043, -9.552], [-1.067, 1.958, -9.513], [-5.097, 6.162, -9.467], [-5.007, 9.735, -9.469], [-1.569, 5.093, -9.447], [-2.197, 2.899, -9.442], [-3.922, 5.231, -9.39], [0.144, 2.767, -9.354], [-3.796, 8.852, -9.354], [-6.262, 8.927, -9.34], [0.017, 0.033, -8.238], [1.308, 4.512, -8.242], [-2.562, 7.057, -8.227], [-5.046, 7.12, -8.21], [0.052, 3.631, -8.148], [-6.282, 8.012, -8.152], [-3.824, 4.386, -8.147], [-3.788, 7.976, -8.142], [-2.518, 3.544, -8.113], [-1.26, 4.46, -8.108], [-5.032, 9.794, -6.944], [-1.227, 1.813, -6.942], [-2.547, 6.194, -6.94], [-5.05, 6.207, -6.935], [-3.784, 8.883, -6.913], [-3.805, 5.306, -6.913], [0.029, 2.706, -6.9], [-6.281, 8.907, -6.913], [-2.512, 2.66, -6.901], [-1.266, 5.353, -6.902], [1.276, 4.46, -5.674], [-7.545, 7.128, -5.677], [-5.039, 7.116, -5.669], [-2.536, 7.11, -5.675], [-6.289, 8.012, -5.664], [-3.786, 8.003, -5.662], [-3.793, 4.435, -5.66], [0.01, 3.58, -5.652], [-1.26, 4.457, -5.652], [-2.518, 3.56, -5.651], [-1.246, 1.786, -4.407], [-2.524, 6.224, -4.408], [-5.042, 6.224, -4.407], [1.259, 1.779, -4.405], [-3.784, 5.333, -4.406], [-3.782, 8.894, -4.407], [-5.036, 9.79, -4.41], [-1.257, 5.343, -4.399], [-2.51, 2.67, -4.399], [0.008, 2.68, -4.402], [-5.036, 7.121, -3.147], [-3.777, 8.011, -3.147], [-2.518, 3.561, -3.147], [-1.259, 4.451, -3.147], [-2.518, 7.121, -3.147], [-3.777, 4.451, -3.147], [-5.036, 10.682, -3.147], [-6.294, 8.011, -3.147], [0.0, 3.561, -3.147], [1.259, 4.451, -3.147], [-3.777, 8.902, -1.888], [-5.036, 6.231, -1.888], [-1.259, 5.341, -1.888], [-2.518, 2.67, -1.888], [-3.777, 5.341, -1.888], [-2.518, 6.231, -1.888], [1.259, 1.78, -1.888], [-5.036, 9.792, -1.888], [-1.259, 1.78, -1.888], [0.0, 2.67, -1.888], [-5.036, 7.121, -0.629], [-3.777, 8.011, -0.629], [-2.518, 3.561, -0.629], [-1.259, 4.451, -0.629], [-2.518, 7.121, -0.629], [-3.777, 4.451, -0.629], [-7.553, 7.121, -0.629], [-6.294, 8.011, -0.629], [0.0, 3.561, -0.629], [1.259, 4.451, -0.629], [-3.777, 8.902, 0.629], [-5.036, 6.231, 0.629], [-1.259, 5.341, 0.629], [-2.518, 2.67, 0.629], [-3.777, 5.341, 0.629], [-2.518, 6.231, 0.629], [1.259, 1.78, 0.629], [-5.036, 9.792, 0.629], [-1.259, 1.78, 0.629], [0.0, 2.67, 0.629], [-5.036, 7.121, 1.888], [-3.777, 8.011, 1.888], [-2.518, 3.561, 1.888], [-1.259, 4.451, 1.888], [-2.518, 7.121, 1.888], [-3.777, 4.451, 1.888], [-5.036, 10.682, 1.888], [-6.294, 8.011, 1.888], [0.0, 3.561, 1.888], [1.259, 4.451, 1.888], [-3.777, 8.902, 3.147], [-5.036, 6.231, 3.147], [-1.259, 5.341, 3.147], [-2.518, 2.67, 3.147], [-3.777, 5.341, 3.147], [-2.518, 6.231, 3.147], [-6.294, 8.902, 3.147], [-5.036, 9.792, 3.147], [-1.259, 1.78, 3.147], [0.0, 2.67, 3.147], [0.003, 3.559, 4.386], [1.259, 4.45, 4.386], [-1.265, 4.45, 4.391], [-7.545, 7.118, 4.396], [-2.524, 3.562, 4.412], [-5.033, 7.118, 4.412], [-6.287, 8.011, 4.409], [-3.778, 4.451, 4.414], [-3.771, 8.007, 4.425], [-2.52, 7.121, 4.428], [0.002, 2.666, 5.626], [-1.263, 1.784, 5.626], [-1.275, 5.338, 5.645], [-5.018, 9.791, 5.648], [-2.527, 2.659, 5.676], [-5.032, 6.235, 5.673], [1.267, 1.792, 5.678], [-3.777, 5.329, 5.684], [-3.765, 8.906, 5.698], [-2.532, 6.225, 5.703], [-0.008, 3.568, 6.846], [1.267, 4.43, 6.842], [-1.27, 4.42, 6.856], [0.012, 0.023, 6.865], [-5.032, 7.148, 6.924], [-3.775, 4.408, 6.947], [-6.291, 8.03, 6.969], [-2.516, 3.531, 6.969], [-2.52, 7.121, 7.02], [-3.78, 8.015, 7.014], [-1.203, 1.733, 8.05], [-0.063, 2.701, 8.05], [-1.242, 5.264, 8.067], [-5.066, 9.872, 8.088], [-5.012, 6.263, 8.135], [-3.8, 5.311, 8.147], [-2.515, 6.113, 8.256], [-2.503, 2.482, 8.273], [-3.791, 9.042, 8.276], [1.238, 1.952, 8.282], [-1.349, 4.391, 9.138], [-7.499, 7.172, 9.171], [-4.836, 7.03, 9.199], [-0.317, 3.428, 9.246], [-0.978, 1.013, 9.254], [-3.89, 4.61, 9.295], [-2.541, 2.705, 9.647], [-2.5, 6.358, 9.656], [-6.291, 8.881, 9.699], [-3.822, 8.86, 9.707], [-5.908, 7.094, 10.7], [-2.733, 7.827, 10.742], [-2.624, 4.818, 10.826], [0.769, 2.669, 11.257], [0.308, 5.495, 11.266], [-4.58, 5.807, 12.621], [-1.046, 3.754, 12.619], [-0.521, 0.843, 12.678], [-1.535, 6.566, 12.682], [-5.131, 8.608, 12.732], [-3.291, 7.624, 14.122], [-6.315, 6.854, 14.121], [-2.81, 4.802, 14.126], [0.241, 5.507, 14.18], [0.743, 2.63, 14.185], [-5.024, 8.698, 15.725], [-4.535, 5.855, 15.685], [-1.53, 6.561, 15.715], [-1.027, 3.714, 15.674], [-0.504, 0.862, 15.7], [-6.302, 6.919, 17.188], [-3.278, 7.63, 17.2], [-2.783, 4.778, 17.184], [0.245, 5.49, 17.196], [0.748, 2.644, 17.194], [-5.048, 8.694, 18.678], [-4.554, 5.849, 18.652], [-1.52, 6.556, 18.699], [-1.011, 3.71, 18.666], [-0.506, 0.861, 18.682]]}, "structure_relaxed_in_r2scan": {"lattice_angstrom": [[2.518, 3.561, 0.0], [-7.553, 7.121, 0.0], [-1.471, -1.34, 35.468]], "species": ["Ga", "Ga", "Ga", "Ga", "Ga", "Rh", "Rh", "Rh", "Rh", "Rh", "Ga", "Ga", "Ga", "Ga", "Ga", "O", "O", "O", "O", "O", "O", "O", "O", "O", "O", "C", "C", "C", "C", "C", "C", "C", "C", "C", "C", "C", "C", "C", "C", "C", "C", "C", "C", "C", "C", "C", "C", "C", "C", "C", "C", "C", "C", "C", "C", "C", "C", "C", "C", "C", "C", "C", "C", "C", "C", "C", "C", "C", "C", "C", "C", "C", "C", "C", "C", "C", "C", "C", "C", "C", "C", "C", "C", "C", "C", "C", "C", "C", "C", "C", "C", "C", "C", "C", "C", "C", "C", "C", "C", "C", "C", "C", "C", "C", "C", "C", "C", "C", "C", "C", "C", "C", "C", "C", "C", "C", "C", "C", "C", "C", "C", "C", "C", "C", "C", "C", "C", "C", "C", "C", "C", "C", "C", "C", "C", "C", "C", "C", "C", "C", "C", "C", "C", "C", "C", "C", "C", "C", "C", "C", "C", "C", "C", "C", "C", "C", "C", "C", "C", "C", "C", "C", "C", "C", "C", "C", "C", "C", "C", "C", "C", "C", "C", "C", "C", "O", "O", "O", "O", "O", "O", "O", "O", "O", "O", "Ga", "Ga", "Ga", "Ga", "Ga", "Rh", "Rh", "Rh", "Rh", "Rh", "Ga", "Ga", "Ga", "Ga", "Ga", "Rh", "Rh", "Rh", "Rh", "Rh", "Ga", "Ga", "Ga", "Ga", "Ga", "Rh", "Rh", "Rh", "Rh", "Rh"], "cartesian_positions_angstrom": [[-1.308, 6.128, -15.273], [-0.784, 3.236, -15.22], [-0.264, 0.425, -15.231], [-4.267, 5.447, -15.204], [-4.807, 8.277, -15.212], [-3.016, 7.256, -13.835], [-6.05, 6.515, -13.786], [0.407, 5.009, -13.81], [1.009, 2.208, -13.71], [-2.531, 4.293, -13.695], [-1.303, 6.143, -12.314], [-0.255, 0.535, -12.213], [-0.622, 3.314, -12.082], [-4.204, 5.366, -12.066], [-4.995, 8.272, -11.838], [-2.69, 6.194, -11.016], [-1.058, 1.744, -10.951], [-5.184, 6.452, -10.866], [-5.042, 10.066, -10.774], [-6.343, 8.255, -10.44], [0.334, 3.541, -10.436], [-4.06, 4.384, -10.431], [-3.802, 8.053, -10.387], [-1.884, 3.981, -10.271], [-0.608, 5.743, -10.169], [-2.7, 6.04, -9.572], [-1.054, 1.948, -9.525], [-5.114, 6.183, -9.493], [-5.01, 9.8, -9.446], [-1.568, 5.09, -9.47], [-2.204, 2.891, -9.466], [-3.934, 5.217, -9.409], [0.152, 2.792, -9.369], [-3.805, 8.841, -9.355], [-6.231, 8.92, -9.335], [0.026, 0.047, -8.22], [1.315, 4.524, -8.244], [-2.57, 7.053, -8.238], [-5.054, 7.114, -8.212], [0.055, 3.642, -8.152], [-6.275, 8.027, -8.139], [-3.834, 4.381, -8.166], [-3.798, 7.973, -8.146], [-2.521, 3.544, -8.132], [-1.26, 4.461, -8.129], [-5.029, 9.801, -6.938], [-1.226, 1.822, -6.947], [-2.547, 6.193, -6.949], [-5.051, 6.206, -6.942], [-3.786, 8.882, -6.912], [-3.806, 5.299, -6.922], [0.03, 2.716, -6.909], [-6.283, 8.918, -6.902], [-2.515, 2.664, -6.911], [-1.265, 5.346, -6.91], [1.276, 4.468, -5.678], [-7.545, 7.131, -5.674], [-5.042, 7.114, -5.672], [-2.534, 7.106, -5.675], [-6.289, 8.019, -5.656], [-3.786, 8.003, -5.656], [-3.79, 4.434, -5.66], [0.014, 3.58, -5.656], [-1.26, 4.453, -5.656], [-2.519, 3.557, -5.656], [-1.252, 1.788, -4.41], [-2.523, 6.222, -4.41], [-5.039, 6.227, -4.409], [1.265, 1.783, -4.401], [-3.783, 5.334, -4.405], [-3.779, 8.898, -4.403], [-5.032, 9.795, -4.409], [-1.259, 5.34, -4.404], [-2.516, 2.67, -4.403], [0.008, 2.678, -4.403], [-5.036, 7.121, -3.147], [-3.777, 8.011, -3.147], [-2.518, 3.561, -3.147], [-1.259, 4.451, -3.147], [-2.518, 7.121, -3.147], [-3.777, 4.451, -3.147], [-5.036, 10.682, -3.147], [-6.294, 8.011, -3.147], [0.0, 3.561, -3.147], [1.259, 4.451, -3.147], [-3.777, 8.902, -1.888], [-5.036, 6.231, -1.888], [-1.259, 5.341, -1.888], [-2.518, 2.67, -1.888], [-3.777, 5.341, -1.888], [-2.518, 6.231, -1.888], [1.259, 1.78, -1.888], [-5.036, 9.792, -1.888], [-1.259, 1.78, -1.888], [0.0, 2.67, -1.888], [-5.036, 7.121, -0.629], [-3.777, 8.011, -0.629], [-2.518, 3.561, -0.629], [-1.259, 4.451, -0.629], [-2.518, 7.121, -0.629], [-3.777, 4.451, -0.629], [-7.553, 7.121, -0.629], [-6.294, 8.011, -0.629], [0.0, 3.561, -0.629], [1.259, 4.451, -0.629], [-3.777, 8.902, 0.629], [-5.036, 6.231, 0.629], [-1.259, 5.341, 0.629], [-2.518, 2.67, 0.629], [-3.777, 5.341, 0.629], [-2.518, 6.231, 0.629], [1.259, 1.78, 0.629], [-5.036, 9.792, 0.629], [-1.259, 1.78, 0.629], [0.0, 2.67, 0.629], [-5.036, 7.121, 1.888], [-3.777, 8.011, 1.888], [-2.518, 3.561, 1.888], [-1.259, 4.451, 1.888], [-2.518, 7.121, 1.888], [-3.777, 4.451, 1.888], [-5.036, 10.682, 1.888], [-6.294, 8.011, 1.888], [0.0, 3.561, 1.888], [1.259, 4.451, 1.888], [-3.777, 8.902, 3.147], [-5.036, 6.231, 3.147], [-1.259, 5.341, 3.147], [-2.518, 2.67, 3.147], [-3.777, 5.341, 3.147], [-2.518, 6.231, 3.147], [-6.294, 8.902, 3.147], [-5.036, 9.792, 3.147], [-1.259, 1.78, 3.147], [0.0, 2.67, 3.147], [-0.002, 3.563, 4.386], [1.259, 4.449, 4.387], [-1.27, 4.454, 4.394], [-7.544, 7.121, 4.394], [-2.527, 3.561, 4.413], [-5.028, 7.118, 4.409], [-6.284, 8.009, 4.413], [-3.782, 4.452, 4.415], [-3.771, 8.012, 4.426], [-2.523, 7.121, 4.427], [0.001, 2.67, 5.627], [-1.261, 1.782, 5.626], [-1.278, 5.334, 5.648], [-5.018, 9.798, 5.65], [-2.529, 2.654, 5.676], [-5.03, 6.244, 5.674], [1.268, 1.797, 5.676], [-3.779, 5.332, 5.682], [-3.762, 8.909, 5.703], [-2.53, 6.228, 5.705], [-0.007, 3.574, 6.842], [1.266, 4.437, 6.842], [-1.277, 4.417, 6.852], [0.012, 0.029, 6.861], [-5.032, 7.153, 6.922], [-3.778, 4.421, 6.95], [-6.29, 8.04, 6.97], [-2.527, 3.529, 6.97], [-2.517, 7.124, 7.023], [-3.778, 8.021, 7.023], [-1.196, 1.735, 8.056], [-0.067, 2.717, 8.061], [-1.244, 5.25, 8.074], [-5.062, 9.886, 8.095], [-5.012, 6.268, 8.129], [-3.798, 5.32, 8.155], [-2.508, 6.124, 8.259], [-2.507, 2.476, 8.276], [-3.789, 9.043, 8.281], [1.24, 1.961, 8.284], [-1.357, 4.39, 9.149], [-7.496, 7.18, 9.179], [-4.846, 7.07, 9.168], [-0.31, 3.445, 9.255], [-0.972, 1.024, 9.257], [-3.876, 4.614, 9.3], [-2.562, 2.706, 9.648], [-2.506, 6.368, 9.65], [-6.283, 8.873, 9.698], [-3.815, 8.89, 9.716], [-5.83, 7.104, 10.714], [-2.728, 7.835, 10.749], [-2.628, 4.85, 10.853], [0.801, 2.656, 11.271], [0.327, 5.498, 11.261], [-4.532, 5.821, 12.593], [-1.013, 3.759, 12.595], [-0.515, 0.847, 12.677], [-1.487, 6.582, 12.678], [-5.112, 8.611, 12.736], [-3.256, 7.63, 14.087], [-6.298, 6.847, 14.087], [-2.768, 4.813, 14.099], [0.271, 5.508, 14.163], [0.759, 2.625, 14.173], [-4.991, 8.7, 15.712], [-4.502, 5.858, 15.655], [-1.498, 6.559, 15.703], [-1.003, 3.711, 15.654], [-0.484, 0.861, 15.688], [-6.275, 6.917, 17.176], [-3.248, 7.634, 17.189], [-2.756, 4.786, 17.172], [0.273, 5.497, 17.188], [0.778, 2.641, 17.182], [-5.023, 8.692, 18.678], [-4.522, 5.85, 18.642], [-1.484, 6.566, 18.709], [-0.974, 3.724, 18.659], [-0.484, 0.869, 18.69]]}}, {"contact_face": "(100)", "contact_strains_percent": [2.7, -3.2], "area_angstrom2": 53.8, "formula": "C180Ga30O24Rh24", "electron_barrier_eV": 3.79, "hole_barrier_eV": 1.51, "interface_energy_J_per_m2": 0.46, "k_mesh": [4, 4, 1], "largest_force_eV_per_angstrom": 0.238, "relaxation_settled": true, "thickest_mixed_layer_angstrom": 0.0, "contact_atoms": 54, "contact_atoms_over_3.6_angstrom_from_the_semiconductors": 42, "structure_from_the_learned_potential": {"lattice_angstrom": [[5.035, 3.561, 0.0], [-5.035, 7.121, 0.0], [1.674, 1.208, 35.426]], "species": ["Ga", "Ga", "Ga", "Ga", "Ga", "Ga", "Rh", "Rh", "Rh", "Rh", "Rh", "Rh", "Ga", "Ga", "Ga", "Ga", "Ga", "Ga", "O", "O", "O", "O", "O", "O", "O", "O", "O", "O", "O", "O", "C", "C", "C", "C", "C", "C", "C", "C", "C", "C", "C", "C", "C", "C", "C", "C", "C", "C", "C", "C", "C", "C", "C", "C", "C", "C", "C", "C", "C", "C", "C", "C", "C", "C", "C", "C", "C", "C", "C", "C", "C", "C", "C", "C", "C", "C", "C", "C", "C", "C", "C", "C", "C", "C", "C", "C", "C", "C", "C", "C", "C", "C", "C", "C", "C", "C", "C", "C", "C", "C", "C", "C", "C", "C", "C", "C", "C", "C", "C", "C", "C", "C", "C", "C", "C", "C", "C", "C", "C", "C", "C", "C", "C", "C", "C", "C", "C", "C", "C", "C", "C", "C", "C", "C", "C", "C", "C", "C", "C", "C", "C", "C", "C", "C", "C", "C", "C", "C", "C", "C", "C", "C", "C", "C", "C", "C", "C", "C", "C", "C", "C", "C", "C", "C", "C", "C", "C", "C", "C", "C", "C", "C", "C", "C", "C", "C", "C", "C", "C", "C", "C", "C", "C", "C", "C", "C", "C", "C", "C", "C", "C", "C", "C", "C", "C", "C", "C", "C", "C", "C", "C", "C", "C", "C", "C", "C", "C", "C", "C", "C", "O", "O", "O", "O", "O", "O", "O", "O", "O", "O", "O", "O", "Ga", "Ga", "Ga", "Ga", "Ga", "Ga", "Rh", "Rh", "Rh", "Rh", "Rh", "Rh", "Ga", "Ga", "Ga", "Ga", "Ga", "Ga", "Rh", "Rh", "Rh", "Rh", "Rh", "Rh", "Ga", "Ga", "Ga", "Ga", "Ga", "Ga", "Rh", "Rh", "Rh", "Rh", "Rh", "Rh"], "cartesian_positions_angstrom": [[2.789, 2.764, -15.32], [0.294, 1.02, -15.297], [1.175, 5.15, -15.274], [-3.054, 5.713, -15.279], [-1.38, 3.327, -15.267], [-0.532, 7.512, -15.258], [-0.165, 9.644, -13.921], [-2.632, 7.754, -13.904], [0.767, 3.052, -13.852], [-0.895, 5.383, -13.842], [1.568, 7.248, -13.828], [3.239, 4.839, -13.783], [2.761, 2.452, -12.259], [-1.48, 3.632, -12.09], [0.116, 1.039, -12.066], [1.086, 5.47, -12.042], [0.529, 8.668, -11.837], [-1.633, 6.537, -11.816], [1.529, 1.618, -10.933], [-0.258, 2.82, -10.934], [2.395, 6.339, -10.898], [-1.174, 8.575, -10.874], [-0.03, 6.631, -10.768], [-4.712, 6.71, -10.714], [-1.425, 4.854, -10.618], [2.768, 3.495, -10.532], [3.714, 4.52, -10.473], [0.938, 4.519, -10.447], [1.423, 8.204, -10.358], [-2.566, 6.925, -10.346], [1.331, 1.905, -9.58], [-0.071, 2.588, -9.561], [2.443, 6.118, -9.503], [-1.199, 8.954, -9.487], [0.081, 9.809, -9.424], [-0.03, 6.216, -9.418], [1.169, 5.286, -9.377], [-1.291, 5.343, -9.37], [2.603, 2.715, -9.357], [3.711, 5.303, -9.323], [-3.747, 5.345, -9.26], [-2.505, 6.232, -9.246], [-3.747, 8.037, -8.218], [-0.036, 3.54, -8.225], [0.027, 0.043, -8.201], [2.492, 7.102, -8.216], [-1.242, 8.015, -8.2], [-1.28, 4.414, -8.189], [-0.011, 7.138, -8.186], [1.224, 4.418, -8.157], [2.522, 3.57, -8.133], [3.772, 4.445, -8.12], [1.253, 7.989, -8.106], [-2.505, 7.155, -8.107], [1.258, 1.798, -6.94], [-0.007, 2.66, -6.941], [-1.247, 8.916, -6.933], [2.499, 6.212, -6.936], [0.011, 9.801, -6.923], [-0.015, 6.217, -6.927], [-1.269, 5.328, -6.912], [1.239, 5.319, -6.912], [2.52, 2.67, -6.908], [-1.264, 1.782, -6.893], [-3.775, 5.335, -6.88], [-2.516, 6.238, -6.88], [0.0, 3.554, -5.671], [2.51, 7.112, -5.667], [-3.778, 8.009, -5.671], [0.001, 0.004, -5.661], [-1.256, 8.011, -5.668], [-1.261, 4.438, -5.66], [-0.006, 7.12, -5.664], [1.256, 4.443, -5.651], [2.519, 3.554, -5.65], [3.773, 4.447, -5.647], [-2.517, 7.121, -5.645], [1.257, 8.008, -5.641], [-0.0, 2.668, -4.406], [2.515, 6.226, -4.402], [1.257, 1.779, -4.409], [0.001, 9.789, -4.4], [-1.258, 8.901, -4.408], [0.002, 6.225, -4.407], [2.515, 2.667, -4.4], [-1.259, 5.34, -4.4], [1.258, 5.335, -4.398], [-1.258, 1.78, -4.401], [-2.517, 6.231, -4.391], [-3.777, 5.339, -4.396], [-2.518, 7.121, -3.147], [1.259, 8.011, -3.147], [2.518, 3.561, -3.147], [-3.777, 8.011, -3.147], [0.0, 3.561, -3.147], [3.777, 4.451, -3.147], [0.0, 7.121, -3.147], [-1.259, 4.451, -3.147], [0.0, 0.0, -3.147], [-1.259, 8.011, -3.147], [-2.518, 3.561, -3.147], [1.259, 4.451, -3.147], [-1.259, 8.902, -1.888], [-2.518, 6.231, -1.888], [3.777, 5.341, -1.888], [2.518, 2.67, -1.888], [1.259, 5.341, -1.888], [0.0, 2.67, -1.888], [-3.777, 5.341, -1.888], [0.0, 6.231, -1.888], [1.259, 1.78, -1.888], [0.0, 9.792, -1.888], [-1.259, 5.341, -1.888], [2.518, 6.231, -1.888], [0.0, 0.0, -0.629], [-1.259, 8.011, -0.629], [0.0, 3.561, -0.629], [3.777, 4.451, -0.629], [-2.518, 3.561, -0.629], [1.259, 4.451, -0.629], [-2.518, 7.121, -0.629], [1.259, 8.011, -0.629], [2.518, 3.561, -0.629], [1.259, 0.89, -0.629], [0.0, 7.121, -0.629], [-1.259, 4.451, -0.629], [1.259, 1.78, 0.629], [0.0, 9.792, 0.629], [1.259, 5.341, 0.629], [0.0, 2.67, 0.629], [-1.259, 5.341, 0.629], [2.518, 6.231, 0.629], [-1.259, 8.902, 0.629], [-2.518, 6.231, 0.629], [-1.259, 1.78, 0.629], [2.518, 2.67, 0.629], [-3.777, 5.341, 0.629], [0.0, 6.231, 0.629], [2.518, 3.561, 1.888], [1.259, 0.89, 1.888], [-2.518, 3.561, 1.888], [1.259, 4.451, 1.888], [0.0, 7.121, 1.888], [-1.259, 4.451, 1.888], [0.0, 0.0, 1.888], [-1.259, 8.011, 1.888], [0.0, 3.561, 1.888], [3.777, 4.451, 1.888], [-2.518, 7.121, 1.888], [1.259, 8.011, 1.888], [-1.259, 1.78, 3.147], [2.518, 2.67, 3.147], [-1.259, 5.341, 3.147], [2.518, 6.231, 3.147], [-3.777, 5.341, 3.147], [0.0, 6.231, 3.147], [1.259, 1.78, 3.147], [0.0, 9.792, 3.147], [1.259, 5.341, 3.147], [0.0, 2.67, 3.147], [-1.259, 8.902, 3.147], [-2.518, 6.231, 3.147], [2.516, 3.568, 4.389], [-1.269, 4.454, 4.395], [2.513, 7.117, 4.397], [-3.776, 8.012, 4.393], [1.256, 8.012, 4.399], [-0.007, 3.567, 4.408], [-1.259, 8.006, 4.41], [1.25, 4.454, 4.418], [-0.001, -0.002, 4.406], [-2.52, 7.118, 4.412], [3.784, 4.45, 4.408], [0.002, 7.121, 4.413], [2.519, 2.684, 5.621], [1.256, 1.784, 5.627], [-1.262, 5.343, 5.639], [1.246, 8.884, 5.659], [-1.265, 8.895, 5.661], [2.526, 6.24, 5.658], [-0.006, 9.782, 5.669], [0.011, 2.692, 5.676], [-2.53, 6.218, 5.68], [-1.244, 1.797, 5.678], [1.262, 5.367, 5.687], [-0.009, 6.229, 5.689], [2.534, 3.598, 6.848], [-3.778, 7.992, 6.843], [-1.262, 4.452, 6.866], [-2.514, 3.578, 6.888], [1.221, 7.987, 6.904], [-0.007, 0.02, 6.931], [-1.28, 7.972, 6.933], [0.03, 3.615, 6.953], [-2.545, 7.106, 6.964], [3.798, 4.458, 6.95], [1.292, 4.483, 6.966], [-0.033, 7.106, 6.977], [2.533, 2.674, 7.985], [1.288, 1.792, 7.993], [-1.321, 5.301, 8.076], [1.172, 8.851, 8.127], [2.602, 6.272, 8.107], [-1.292, 8.904, 8.112], [-0.03, 9.778, 8.165], [0.076, 2.688, 8.168], [-2.586, 6.117, 8.25], [-1.201, 1.831, 8.24], [-0.068, 6.15, 8.308], [1.333, 5.462, 8.335], [2.482, 3.374, 9.079], [1.432, 1.092, 9.091], [0.936, 8.078, 9.193], [-1.315, 4.515, 9.224], [-2.267, 3.506, 9.271], [-1.426, 8.411, 9.362], [0.327, 3.155, 9.456], [-0.025, 10.198, 9.516], [-2.645, 6.326, 9.65], [3.862, 5.018, 9.633], [-0.26, 6.386, 9.682], [1.542, 5.159, 9.685], [3.406, 2.991, 10.555], [0.54, 1.558, 10.577], [1.08, 9.028, 10.789], [0.118, 4.602, 10.809], [-1.486, 7.195, 10.83], [2.756, 6.028, 11.002], [-1.804, 4.859, 12.531], [-3.478, 7.266, 12.568], [-0.903, 8.957, 12.583], [0.763, 6.635, 12.598], [2.392, 4.208, 12.643], [-0.174, 2.543, 12.658], [4.495, 3.968, 13.998], [-1.387, 6.907, 14.012], [1.975, 2.167, 14.021], [1.167, 8.73, 14.02], [0.286, 4.601, 14.041], [2.782, 6.343, 14.064], [0.7, 6.647, 15.63], [2.381, 4.262, 15.609], [-0.957, 9.012, 15.57], [-1.815, 4.865, 15.606], [-0.139, 2.492, 15.609], [-3.482, 7.239, 15.59], [1.128, 8.723, 17.095], [2.804, 6.348, 17.091], [4.484, 3.968, 17.066], [-1.39, 6.943, 17.09], [0.287, 4.57, 17.089], [1.97, 2.191, 17.071], [0.72, 6.643, 18.598], [2.381, 4.272, 18.552], [-0.974, 9.012, 18.542], [-1.803, 4.869, 18.574], [-0.134, 2.491, 18.568], [-3.495, 7.242, 18.552]]}, "structure_relaxed_in_r2scan": {"lattice_angstrom": [[5.035, 3.561, 0.0], [-5.035, 7.121, 0.0], [1.686, 1.172, 35.439]], "species": ["Ga", "Ga", "Ga", "Ga", "Ga", "Ga", "Rh", "Rh", "Rh", "Rh", "Rh", "Rh", "Ga", "Ga", "Ga", "Ga", "Ga", "Ga", "O", "O", "O", "O", "O", "O", "O", "O", "O", "O", "O", "O", "C", "C", "C", "C", "C", "C", "C", "C", "C", "C", "C", "C", "C", "C", "C", "C", "C", "C", "C", "C", "C", "C", "C", "C", "C", "C", "C", "C", "C", "C", "C", "C", "C", "C", "C", "C", "C", "C", "C", "C", "C", "C", "C", "C", "C", "C", "C", "C", "C", "C", "C", "C", "C", "C", "C", "C", "C", "C", "C", "C", "C", "C", "C", "C", "C", "C", "C", "C", "C", "C", "C", "C", "C", "C", "C", "C", "C", "C", "C", "C", "C", "C", "C", "C", "C", "C", "C", "C", "C", "C", "C", "C", "C", "C", "C", "C", "C", "C", "C", "C", "C", "C", "C", "C", "C", "C", "C", "C", "C", "C", "C", "C", "C", "C", "C", "C", "C", "C", "C", "C", "C", "C", "C", "C", "C", "C", "C", "C", "C", "C", "C", "C", "C", "C", "C", "C", "C", "C", "C", "C", "C", "C", "C", "C", "C", "C", "C", "C", "C", "C", "C", "C", "C", "C", "C", "C", "C", "C", "C", "C", "C", "C", "C", "C", "C", "C", "C", "C", "C", "C", "C", "C", "C", "C", "C", "C", "C", "C", "C", "C", "O", "O", "O", "O", "O", "O", "O", "O", "O", "O", "O", "O", "Ga", "Ga", "Ga", "Ga", "Ga", "Ga", "Rh", "Rh", "Rh", "Rh", "Rh", "Rh", "Ga", "Ga", "Ga", "Ga", "Ga", "Ga", "Rh", "Rh", "Rh", "Rh", "Rh", "Rh", "Ga", "Ga", "Ga", "Ga", "Ga", "Ga", "Rh", "Rh", "Rh", "Rh", "Rh", "Rh"], "cartesian_positions_angstrom": [[2.747, 2.949, -15.346], [0.226, 1.205, -15.312], [1.102, 5.338, -15.281], [-3.099, 5.886, -15.274], [-1.448, 3.511, -15.252], [-0.58, 7.694, -15.254], [-0.204, 9.858, -13.944], [-2.69, 7.965, -13.969], [0.702, 3.247, -13.887], [-0.946, 5.56, -13.811], [1.507, 7.42, -13.836], [3.146, 5.002, -13.792], [2.704, 2.678, -12.35], [-1.519, 3.723, -12.134], [0.121, 1.202, -12.163], [1.082, 5.503, -12.121], [0.64, 8.902, -11.913], [-1.554, 6.925, -11.909], [1.555, 1.604, -10.98], [-0.276, 2.819, -11.008], [2.378, 6.346, -10.916], [-1.139, 8.684, -10.983], [-0.087, 6.735, -10.614], [-4.633, 6.794, -10.65], [-1.393, 4.748, -10.476], [2.687, 3.563, -10.534], [3.721, 4.48, -10.48], [0.864, 4.581, -10.482], [1.472, 8.241, -10.409], [-2.476, 6.924, -10.353], [1.328, 1.892, -9.625], [-0.076, 2.589, -9.609], [2.44, 6.121, -9.529], [-1.191, 8.977, -9.539], [0.1, 9.826, -9.443], [-0.048, 6.241, -9.382], [1.152, 5.273, -9.395], [-1.284, 5.302, -9.324], [2.595, 2.723, -9.395], [3.707, 5.294, -9.36], [-3.727, 5.322, -9.297], [-2.49, 6.27, -9.268], [-3.746, 8.045, -8.245], [-0.035, 3.528, -8.238], [0.035, 0.041, -8.208], [2.488, 7.092, -8.222], [-1.235, 8.034, -8.225], [-1.282, 4.402, -8.155], [-0.007, 7.143, -8.172], [1.219, 4.409, -8.172], [2.524, 3.565, -8.15], [3.777, 4.448, -8.136], [1.265, 7.99, -8.124], [-2.498, 7.17, -8.122], [1.262, 1.793, -6.958], [-0.008, 2.652, -6.953], [-1.245, 8.926, -6.949], [2.504, 6.205, -6.944], [0.018, 9.809, -6.933], [-0.01, 6.225, -6.919], [-1.267, 5.328, -6.904], [1.241, 5.319, -6.924], [2.519, 2.674, -6.92], [-1.262, 1.773, -6.908], [-3.769, 5.345, -6.894], [-2.512, 6.246, -6.89], [-0.006, 3.555, -5.677], [2.512, 7.114, -5.671], [-3.773, 8.018, -5.677], [0.007, 0.007, -5.668], [-1.252, 8.015, -5.674], [-1.264, 4.443, -5.659], [-0.002, 7.119, -5.662], [1.252, 4.443, -5.663], [2.519, 3.56, -5.66], [3.778, 4.452, -5.656], [-2.515, 7.127, -5.652], [1.259, 8.01, -5.654], [0.0, 2.667, -4.411], [2.515, 6.226, -4.408], [1.26, 1.782, -4.412], [0.002, 9.791, -4.408], [-1.257, 8.903, -4.412], [-0.002, 6.23, -4.404], [2.519, 2.67, -4.406], [-1.26, 5.337, -4.402], [1.255, 5.337, -4.408], [-1.259, 1.779, -4.403], [-2.517, 6.233, -4.399], [-3.776, 5.338, -4.401], [-2.518, 7.121, -3.147], [1.259, 8.011, -3.147], [2.518, 3.561, -3.147], [-3.777, 8.011, -3.147], [0.0, 3.561, -3.147], [3.777, 4.451, -3.147], [0.0, 7.121, -3.147], [-1.259, 4.451, -3.147], [0.0, 0.0, -3.147], [-1.259, 8.011, -3.147], [-2.518, 3.561, -3.147], [1.259, 4.451, -3.147], [-1.259, 8.902, -1.888], [-2.518, 6.231, -1.888], [3.777, 5.341, -1.888], [2.518, 2.67, -1.888], [1.259, 5.341, -1.888], [0.0, 2.67, -1.888], [-3.777, 5.341, -1.888], [0.0, 6.231, -1.888], [1.259, 1.78, -1.888], [0.0, 9.792, -1.888], [-1.259, 5.341, -1.888], [2.518, 6.231, -1.888], [0.0, 0.0, -0.629], [-1.259, 8.011, -0.629], [0.0, 3.561, -0.629], [3.777, 4.451, -0.629], [-2.518, 3.561, -0.629], [1.259, 4.451, -0.629], [-2.518, 7.121, -0.629], [1.259, 8.011, -0.629], [2.518, 3.561, -0.629], [1.259, 0.89, -0.629], [0.0, 7.121, -0.629], [-1.259, 4.451, -0.629], [1.259, 1.78, 0.629], [0.0, 9.792, 0.629], [1.259, 5.341, 0.629], [0.0, 2.67, 0.629], [-1.259, 5.341, 0.629], [2.518, 6.231, 0.629], [-1.259, 8.902, 0.629], [-2.518, 6.231, 0.629], [-1.259, 1.78, 0.629], [2.518, 2.67, 0.629], [-3.777, 5.341, 0.629], [0.0, 6.231, 0.629], [2.518, 3.561, 1.888], [1.259, 0.89, 1.888], [-2.518, 3.561, 1.888], [1.259, 4.451, 1.888], [0.0, 7.121, 1.888], [-1.259, 4.451, 1.888], [0.0, 0.0, 1.888], [-1.259, 8.011, 1.888], [0.0, 3.561, 1.888], [3.777, 4.451, 1.888], [-2.518, 7.121, 1.888], [1.259, 8.011, 1.888], [-1.259, 1.78, 3.147], [2.518, 2.67, 3.147], [-1.259, 5.341, 3.147], [2.518, 6.231, 3.147], [-3.777, 5.341, 3.147], [0.0, 6.231, 3.147], [1.259, 1.78, 3.147], [0.0, 9.792, 3.147], [1.259, 5.341, 3.147], [0.0, 2.67, 3.147], [-1.259, 8.902, 3.147], [-2.518, 6.231, 3.147], [2.52, 3.568, 4.393], [-1.256, 4.454, 4.4], [2.519, 7.123, 4.4], [-3.776, 8.014, 4.396], [1.254, 8.009, 4.403], [0.005, 3.569, 4.407], [-1.262, 8.006, 4.403], [1.261, 4.458, 4.419], [-0.001, 0.002, 4.407], [-2.524, 7.116, 4.414], [3.781, 4.457, 4.414], [-0.002, 7.12, 4.414], [2.526, 2.686, 5.631], [1.266, 1.786, 5.638], [-1.26, 5.337, 5.652], [1.242, 8.882, 5.664], [-1.263, 8.89, 5.646], [2.525, 6.239, 5.662], [-0.008, 9.786, 5.662], [0.019, 2.693, 5.675], [-2.531, 6.204, 5.686], [-1.24, 1.808, 5.688], [1.266, 5.359, 5.698], [-0.005, 6.217, 5.691], [2.54, 3.61, 6.865], [-3.77, 7.992, 6.867], [-1.255, 4.446, 6.878], [-2.511, 3.567, 6.893], [1.224, 7.975, 6.913], [-0.006, 0.024, 6.91], [-1.279, 7.963, 6.896], [0.042, 3.604, 6.952], [-2.546, 7.094, 6.962], [3.803, 4.477, 6.964], [1.295, 4.488, 6.986], [-0.028, 7.092, 6.979], [2.549, 2.707, 8.007], [1.31, 1.76, 8.04], [-1.324, 5.295, 8.102], [1.156, 8.834, 8.137], [2.597, 6.284, 8.137], [-1.281, 8.862, 8.067], [-0.044, 9.802, 8.121], [0.101, 2.704, 8.186], [-2.592, 6.12, 8.268], [-1.191, 1.856, 8.282], [-0.075, 6.153, 8.352], [1.329, 5.458, 8.365], [2.572, 3.365, 9.09], [1.483, 1.123, 9.153], [0.866, 8.148, 9.227], [-1.309, 4.478, 9.219], [-2.346, 3.562, 9.274], [-1.39, 8.309, 9.219], [0.398, 3.234, 9.394], [-0.08, 10.301, 9.349], [-2.652, 6.342, 9.656], [3.898, 5.128, 9.728], [-0.263, 6.386, 9.751], [1.554, 5.171, 9.719], [3.492, 3.361, 10.648], [0.646, 1.78, 10.657], [1.09, 9.061, 10.868], [0.126, 4.764, 10.906], [-1.514, 7.282, 10.874], [2.704, 6.234, 11.091], [-1.883, 4.989, 12.535], [-3.525, 7.411, 12.577], [-0.939, 9.114, 12.549], [0.706, 6.797, 12.645], [2.346, 4.393, 12.706], [-0.197, 2.734, 12.691], [4.46, 4.124, 13.993], [-1.445, 7.062, 13.992], [1.943, 2.314, 14.014], [1.108, 8.89, 14.028], [0.234, 4.759, 14.066], [2.75, 6.498, 14.089], [0.657, 6.799, 15.64], [2.336, 4.407, 15.631], [-1.007, 9.161, 15.542], [-1.854, 5.013, 15.605], [-0.175, 2.632, 15.616], [-3.525, 7.381, 15.584], [1.082, 8.87, 17.104], [2.761, 6.493, 17.1], [4.444, 4.11, 17.07], [-1.435, 7.09, 17.088], [0.245, 4.717, 17.103], [1.929, 2.333, 17.083], [0.668, 6.79, 18.63], [2.338, 4.422, 18.58], [-1.02, 9.155, 18.536], [-1.847, 5.008, 18.594], [-0.173, 2.638, 18.585], [-3.532, 7.379, 18.564]]}}], "notes_on_the_results": {"notes": ["the search could add or remove atoms at the chemical potentials given, as if from a reservoir, and the interface energy includes what that gained; had the two crystals been their only source, with pure elements left over, the same cells would give 0.95 J/m², or less if those elements reacted in turn"]}, "run_times": ["structure search with the learned potential PET-MAD, 5 runs (126 to 258 atoms): 637 to 2,044 s each on 16 vCPUs (AMD EPYC, Intel Xeon).", "r²SCAN relaxation in our DFT code, 3 runs (215 to 258 atoms): 602 to 1,231 s each on 16 vCPUs (AMD EPYC).", "r²SCAN single point in our DFT code, 3 runs (215 to 258 atoms): 813 to 1,772 s each on 16 vCPUs (AMD EPYC, Intel Xeon)."]}